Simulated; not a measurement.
{"formula": "Mg4Zn2Ga5", "space_group": "P2/m", "property": "Bader charges", "method": {"name": "r²SCAN, with Bader's analysis of the density", "program": "our DFT code", "known_error": "In our tests on over 100 crystals, our DFT code's and VASP's mean charges of an element differed by 0.01 e in the median, and by about 0.3 e at most, in perchlorates, where our DFT code's match a calculation with all the electrons."}, "notes": ["Sites are numbered by element in the order of the structure's list, and are given only where an element's atoms differ by 0.05 e or more.", "A Bader charge is not an oxidation state: in a salt it's usually smaller, and in an alloy it also counts how the atoms share the space.", "Our own script averages the atoms' charges, and gives any maximum of the density on a bond between two like atoms of a non-metal or metalloid to those atoms.", "Electrons between the atoms, as in an electride, count as an atom's unless the density has a maximum there."], "structure": {"cell": {"a": 7.017, "b": 3.05, "c": 9.142, "beta": 93.31}, "sites": [["Mg", "2m", 0.2149, 0, 0.5592], ["Mg", "2m", 0.3302, 0, 0.1077], ["Zn", "2n", 0.4409, 0.5, 0.3672], ["Ga", "1b", 0, 0.5, 0], ["Ga", "2n", 0.0714, 0.5, 0.2953], ["Ga", "2n", 0.3107, 0.5, 0.8331]], "relaxed_in": "r²SCAN", "starting_structure": "a calculated one from the Alexandria database"}, "values": {"mean_charges_e": {"Mg": 1.55, "Zn": -0.85, "Ga": -0.9}, "charges_of_unlike_sites_e": {"Ga1": -0.64, "Ga2": -0.96, "Ga3": -0.98}, "mean_basin_volumes_Å3": {"Mg": 6.4, "Zn": 22.0, "Ga": 25.1}}, "ground_state": {"method": "r²SCAN", "program": "our DFT code", "energy_above_hull_meV_per_atom": 63, "magnetic_order": "none"}, "run_times": {"this_property": ["Our DFT code, r²SCAN single point with Bader charges (11 atoms, 440 k-points): 14 s on 16 vCPUs (AMD EPYC)."]}}